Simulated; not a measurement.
{"material": "amorphous SiO₂/largely crystalline HfO₂ with an oxide layer of 75% Y and 25% Rb", "family": "dipole layers between amorphous silica and largely crystalline hafnia", "design": {"dopant": "Y", "codopant": "Rb", "share": 25}, "added_cations_1e14_per_cm2": {"Rb": 1.81, "Y": 5.44}, "method": "Learned potentials made this structure. NEP89 quenched the two films, and PET-MAD relaxed them, and then, with every mass set to 25 u, melted the middle of the stack at 5000 K, held it at 3200 K for 4.5 ps, cooled it to 1400 K in 9 ps and then to 100 K, and relaxed it. r²SCAN at 500 eV (PAW, Γ point, dipole correction) then relaxed it for up to 12 steps, towards 0.12 eV/Å. Atoms tagged 0 stayed where the potentials put them, and those tagged 2 moved as one body. The undoped stacks' and crystalline oxides' values were calculated beforehand in the DFT code, with the same PAW files. A threshold shift is the vacuum step of a blank, which is the same stack with a layer of HfO₂, less this stack's.", "check_against_measurements": "This method missed its check: for six elements, differences between mean shifts were 0.32 V off, where 0.25 was allowed and predicting no change gives 0.44. That supports a large change's direction, and not its size. The other quantities are unchecked. No measured shift was compared for Rb. Measured with Y alone, in other stacks: −0.14 V for 0.1 nm of its oxide, and −0.22 V for 0.7 nm (Zheng et al., IEEE Transactions on Electron Devices, 2022).", "limits": "There is no silicon channel, gate metal or fixed charge, and the layer was put at the interface by hand. The potentials have no explicit long-range electrostatics. PET-MAD's energies favour large dipoles more than r²SCAN's do, so it probably exaggerates differences between layers. The slab's free faces can set its gap. The melt's height is fixed by an assumed volume for each oxide, which the added thickness mostly repeats.", "note": "This is one small glass. Its step scatters from glass to glass by 0.6 to 1.2 V, depending on the layer, so only the mean of many is a prediction. A state's shares are as the DFT code divides it among the atoms, and another division would give other shares.", "zero_of_the_shifts": "The blank only adds HfO₂ to HfO₂, which should shift nothing, yet its vacuum step lies 0.26 ± 0.05 V from that of the stack with no layer, for an unknown cause. So the zero of these shifts is unsure by about that much, and those from the blank were mostly more negative than the measured ones.", "threshold_shift_of_all_cells_V": {"mean": -1.014, "standard_error": 0.09, "cells": 125, "mean_from_the_stack_with_no_layer": -0.749}, "r2SCAN": {"vacuum_step_hafnia_less_silica_eV": -1.339, "slab_gap_eV": 4.081, "highest_filled_state_shares": {"O": 0.9, "Si": 0.0, "Hf": 0.03, "Y": 0.04, "Rb": 0.03}, "lowest_empty_state_shares": {"O": 0.39, "Si": 0.0, "Hf": 0.61, "Y": 0.0, "Rb": 0.0}, "threshold_shift_V": -0.522, "largest_force_left_eV_per_angstrom": 0.104, "dopants": {"Rb": {"effective_coordination_number": 6.14, "oxygen_bond_angstrom": 2.892, "share_of_its_oxygens_on_Si": 0.77, "share_of_its_oxygens_on_Hf": 0.23}, "Y": {"effective_coordination_number": 5.19, "oxygen_bond_angstrom": 2.258, "share_of_its_oxygens_on_Si": 0.48, "share_of_its_oxygens_on_Hf": 0.52}}, "Si_O_Si_bridges": 41, "oxygens_on_one_Si": 14, "O_O_bonds": 0}, "structure_from_the_learned_potentials": {"cell_angstrom": [10.5, 10.5, 29.0], "elements": "O O O O Si O Si O O O O O Si O O Si Si Si O Si Si O O O Si O Si O O Si O O O Si O O O O O Si Si O O Si O O O O O Si Si O O O O O O Si Si O Si O O O Si Si O O Si O O Si O Hf Hf O O O O O O O O O O O O Hf O O Hf Hf O O O Hf Hf O O Hf O Hf Hf O Hf Hf Hf Hf O O Hf O Hf O O O O O O O O O O Hf O O O O Hf Hf Hf Hf O O O O Hf O Hf O O Hf O O Y O O O O Y O Y Y Rb Rb O O Y Y O O O", "tags": "010011110010000101000110111100010010000011101100100010111111000110101101212112222211122112221222111211121121112222121111211121222112122222212111111111111111111111", "positions_angstrom": [[7.958, 3.794, 7.504], [6.143, 8.266, 9.809], [5.118, 6.359, 5.204], [9.864, 5.05, 5.953], [2.892, 9.7, 9.438], [0.774, 2.869, 9.629], [3.306, 4.776, 10.653], [7.407, 0.126, 12.409], [9.252, 0.925, 7.655], [0.346, 1.408, 5.522], [4.494, 3.955, 11.477], [6.62, 9.999, 7.518], [1.799, 3.466, 8.466], [5.679, 4.941, 7.292], [5.818, 0.955, 5.344], [0.148, 5.639, 14.686], [1.825, 1.175, 6.2], [6.782, 9.301, 13.131], [1.164, 7.209, 6.41], [4.845, 2.131, 5.895], [5.746, 4.946, 5.66], [6.332, 3.705, 9.535], [5.187, 0.882, 11.232], [1.703, 10.051, 6.205], [0.996, 1.393, 10.352], [8.155, 8.066, 16.735], [6.845, 7.165, 10.802], [6.48, 5.59, 11.304], [5.318, 7.782, 7.533], [0.31, 5.913, 6.984], [3.46, 8.271, 5.858], [2.002, 4.748, 11.641], [8.858, 8.914, 8.684], [5.643, 9.071, 8.466], [2.854, 9.092, 10.954], [2.117, 8.838, 8.284], [7.311, 4.863, 5.195], [4.976, 3.59, 5.143], [1.847, 2.175, 7.488], [2.095, 8.552, 6.685], [9.512, 7.527, 9.308], [10.457, 4.384, 13.702], [7.623, 0.721, 9.875], [9.296, 1.217, 6.025], [7.738, 8.837, 14.344], [3.13, 3.928, 9.256], [4.357, 10.012, 8.784], [9.771, 6.56, 8.01], [8.284, 6.836, 10.144], [6.4, 3.652, 7.976], [5.002, 7.804, 5.933], [8.697, 2.614, 5.449], [0.248, 7.493, 10.339], [8.28, 0.032, 5.476], [10.175, 0.459, 10.071], [1.405, 0.281, 16.419], [3.554, 6.344, 10.501], [8.931, 0.094, 9.047], [6.762, 1.115, 11.264], [10.189, 9.138, 15.15], [6.719, 10.214, 5.88], [3.318, 1.574, 5.622], [5.481, 2.404, 7.405], [1.472, 1.62, 11.891], [1.232, 9.422, 15.527], [8.514, 4.124, 6.007], [2.245, 0.671, 9.612], [6.064, 8.851, 5.256], [6.061, 4.009, 11.074], [6.836, 7.944, 12.209], [1.253, 4.799, 7.717], [8.866, 8.181, 15.321], [6.266, 2.453, 22.033], [8.962, 9.338, 19.728], [7.731, 2.45, 23.426], [1.722, 8.164, 16.517], [9.898, 0.773, 20.09], [1.013, 5.953, 22.036], [1.014, 9.457, 22.033], [1.016, 2.456, 22.043], [8.989, 9.466, 21.835], [3.777, 7.707, 23.792], [7.293, 2.223, 18.532], [10.121, 2.589, 18.104], [10.224, 6.015, 18.304], [6.584, 4.198, 23.855], [3.74, 9.467, 21.836], [0.838, 0.928, 18.221], [3.416, 1.857, 14.038], [3.776, 4.205, 23.803], [5.153, 7.701, 22.326], [7.736, 5.95, 23.425], [2.329, 5.951, 17.893], [1.339, 7.706, 23.845], [8.992, 2.454, 21.844], [5.147, 0.703, 22.325], [6.207, 4.2, 18.371], [2.143, 2.609, 17.89], [4.376, 7.284, 15.7], [10.398, 0.706, 22.328], [5.367, 0.742, 16.298], [2.735, 6.204, 15.822], [3.728, 9.42, 19.758], [6.589, 7.701, 23.851], [3.637, 5.97, 19.662], [5.936, 0.75, 18.21], [7.736, 9.455, 23.422], [3.399, 2.543, 19.695], [7.38, 9.958, 18.71], [10.479, 9.468, 18.308], [2.486, 5.953, 23.422], [6.263, 9.452, 22.036], [2.484, 2.454, 23.43], [9.023, 4.205, 23.799], [4.923, 0.668, 20.126], [1.332, 0.703, 23.854], [2.313, 4.294, 19.791], [4.969, 5.887, 18.247], [2.354, 0.579, 19.524], [10.2, 4.197, 20.106], [9.023, 0.702, 23.8], [10.246, 7.701, 20.201], [4.83, 4.174, 20.178], [8.734, 5.911, 19.702], [6.58, 0.703, 23.851], [9.358, 6.67, 14.779], [3.774, 0.706, 23.799], [1.335, 4.207, 23.857], [10.401, 7.706, 22.323], [8.846, 2.623, 19.734], [0.891, 7.625, 18.392], [10.4, 4.202, 22.331], [4.89, 7.729, 20.209], [8.99, 5.956, 21.839], [9.028, 7.707, 23.792], [3.743, 5.951, 21.839], [2.485, 9.458, 23.42], [3.741, 2.458, 21.844], [5.148, 4.199, 22.33], [7.526, 5.714, 18.073], [6.264, 5.949, 22.04], [0.91, 4.297, 18.247], [2.422, 7.85, 19.622], [4.7, 2.488, 18.238], [4.285, 9.426, 15.61], [0.732, 5.086, 16.122], [5.248, 9.582, 13.61], [5.945, 3.861, 16.439], [2.367, 9.518, 14.353], [4.241, 2.687, 15.99], [3.234, 4.463, 15.03], [6.443, 7.671, 18.134], [1.975, 3.404, 13.384], [9.462, 4.392, 11.059], [6.54, 5.71, 14.579], [1.475, 6.531, 14.122], [4.701, 9.379, 18.001], [3.517, 0.338, 12.508], [1.914, 7.172, 11.639], [6.953, 2.775, 11.723], [7.752, 7.668, 19.865], [7.63, 4.216, 20.06]]}, "structure_after_r2SCAN": {"cell_angstrom": [10.5, 10.5, 29.0], "elements": "O O O O Si O Si O O O O O Si O O Si Si Si O Si Si O O O Si O Si O O Si O O O Si O O O O O Si Si O O Si O O O O O Si Si O O O O O O Si Si O Si O O O Si Si O O Si O O Si O Hf Hf O O O O O O O O O O O O Hf O O Hf Hf O O O Hf Hf O O Hf O Hf Hf O Hf Hf Hf Hf O O Hf O Hf O O O O O O O O O O Hf O O O O Hf Hf Hf Hf O O O O Hf O Hf O O Hf O O Y O O O O Y O Y Y Rb Rb O O Y Y O O O", "tags": "010011110010000101000110111100010010000011101100100010111111000110101101212112222211122112221222111211121121112222121111211121222112122222212111111111111111111111", "positions_angstrom": [[7.958, 3.794, 7.504], [6.132, 8.295, 9.822], [5.118, 6.359, 5.204], [9.864, 5.05, 5.953], [2.899, 9.697, 9.41], [0.743, 2.85, 9.573], [3.328, 4.744, 10.629], [7.445, 0.172, 12.394], [9.252, 0.925, 7.655], [0.346, 1.408, 5.522], [4.52, 3.935, 11.444], [6.62, 9.999, 7.518], [1.799, 3.466, 8.466], [5.679, 4.941, 7.292], [5.818, 0.955, 5.344], [0.048, 5.752, 14.327], [1.825, 1.175, 6.2], [6.759, 9.354, 13.072], [1.164, 7.209, 6.41], [4.845, 2.131, 5.895], [5.746, 4.946, 5.66], [6.377, 3.729, 9.532], [5.248, 0.962, 11.093], [1.703, 10.051, 6.205], [0.957, 1.394, 10.317], [8.63, 8.322, 16.757], [6.857, 7.186, 10.785], [6.463, 5.624, 11.289], [5.318, 7.782, 7.533], [0.31, 5.913, 6.984], [3.46, 8.271, 5.858], [1.996, 4.696, 11.558], [8.858, 8.914, 8.684], [5.643, 9.071, 8.466], [2.895, 9.055, 10.884], [2.117, 8.838, 8.284], [7.311, 4.863, 5.195], [4.976, 3.59, 5.143], [1.847, 2.175, 7.488], [2.095, 8.552, 6.685], [9.504, 7.532, 9.292], [10.203, 4.586, 13.304], [7.683, 0.76, 9.865], [9.296, 1.217, 6.025], [7.535, 8.882, 14.449], [3.147, 3.88, 9.238], [4.357, 10.012, 8.784], [9.771, 6.56, 8.01], [8.263, 6.831, 10.088], [6.4, 3.652, 7.976], [5.002, 7.804, 5.933], [8.697, 2.614, 5.449], [0.237, 7.522, 10.304], [8.28, 0.032, 5.476], [10.22, 0.391, 10.007], [1.523, 0.353, 15.9], [3.584, 6.304, 10.449], [8.94, 0.079, 9.028], [6.81, 1.162, 11.236], [10.108, 9.377, 14.674], [6.719, 10.214, 5.88], [3.318, 1.574, 5.622], [5.481, 2.404, 7.405], [1.323, 1.66, 11.858], [1.183, 9.533, 14.997], [8.514, 4.124, 6.007], [2.301, 0.689, 9.699], [6.064, 8.851, 5.256], [6.081, 4.024, 11.067], [6.966, 7.989, 12.18], [1.253, 4.799, 7.717], [8.919, 8.364, 15.187], [6.245, 2.581, 21.433], [8.943, 9.438, 19.061], [7.71, 2.579, 22.826], [1.627, 8.243, 15.958], [9.858, 0.893, 19.492], [0.992, 6.082, 21.437], [0.992, 9.586, 21.433], [0.995, 2.585, 21.443], [8.968, 9.595, 21.236], [3.756, 7.835, 23.192], [7.269, 2.338, 18.0], [10.095, 2.694, 17.513], [10.199, 6.081, 17.704], [6.562, 4.327, 23.255], [3.719, 9.596, 21.237], [0.849, 1.058, 17.679], [3.297, 1.889, 13.771], [3.754, 4.333, 23.203], [5.132, 7.83, 21.727], [7.714, 6.078, 22.825], [2.277, 6.082, 17.364], [1.317, 7.834, 23.245], [8.97, 2.582, 21.244], [5.126, 0.832, 21.725], [6.226, 4.349, 17.815], [2.129, 2.717, 17.378], [4.31, 7.469, 15.204], [10.376, 0.834, 21.728], [5.416, 0.844, 15.771], [2.761, 6.32, 15.361], [3.628, 9.566, 19.197], [6.567, 7.829, 23.251], [3.604, 6.094, 19.083], [5.908, 0.899, 17.687], [7.715, 9.583, 22.822], [3.402, 2.684, 19.116], [7.279, 10.073, 18.214], [10.625, 9.637, 17.824], [2.464, 6.082, 22.822], [6.242, 9.581, 21.437], [2.463, 2.583, 22.831], [9.002, 4.333, 23.199], [4.872, 0.823, 19.55], [1.31, 0.832, 23.254], [2.311, 4.424, 19.246], [4.906, 5.995, 17.637], [2.329, 0.728, 19.014], [10.187, 4.306, 19.534], [9.001, 0.831, 23.2], [10.194, 7.792, 19.589], [4.828, 4.311, 19.596], [8.715, 6.071, 19.106], [6.559, 0.832, 23.251], [9.36, 6.853, 14.632], [3.752, 0.834, 23.199], [1.314, 4.336, 23.257], [10.379, 7.834, 21.724], [8.842, 2.739, 19.146], [0.836, 7.719, 17.828], [10.378, 4.331, 21.731], [4.866, 7.864, 19.601], [8.969, 6.084, 21.24], [9.006, 7.836, 23.193], [3.722, 6.079, 21.239], [2.463, 9.586, 22.821], [3.719, 2.586, 21.245], [5.126, 4.328, 21.73], [7.458, 5.944, 17.503], [6.243, 6.077, 21.44], [0.886, 4.382, 17.71], [2.382, 7.973, 19.051], [4.697, 2.663, 17.638], [4.11, 9.624, 15.233], [0.747, 4.99, 15.608], [5.197, 9.649, 13.338], [6.143, 3.964, 15.892], [2.26, 9.546, 13.788], [4.432, 2.831, 15.401], [3.284, 4.582, 14.606], [6.353, 7.844, 17.728], [1.739, 3.423, 13.306], [9.367, 4.368, 10.748], [6.627, 5.904, 14.246], [1.389, 6.609, 13.756], [4.621, 9.53, 17.466], [3.46, 0.446, 12.2], [1.928, 7.189, 11.559], [6.993, 2.808, 11.722], [7.702, 7.799, 19.396], [7.635, 4.364, 19.438]]}, "run_times": ["melt and quench of 2 cells with the learned potential PET-MAD, 64 runs (162 atoms): 2,376 to 4,956 s each on 4 vCPUs (AMD EPYC, Intel Xeon).", "r²SCAN relaxation, 126 runs (162 atoms): 130 to 880 s each on 16 vCPUs (AMD EPYC, Intel Xeon).", "HSE06 single point, 4 runs (162 atoms): 788 to 1,684 s each on 16 vCPUs (Intel Xeon)."]}